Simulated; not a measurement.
{"formula": "ZrSe3", "space_group": "P2_1/m", "property": "relaxed structure and ground state", "method": {"name": "vdW-DF3-opt2", "program": "VASP 6.6.1", "in_general": "The crystal is relaxed with density functional theory in VASP, a plane-wave PAW code, using vdW-DF3-opt2, a nonlocal van der Waals functional, with spin. DFT starts from a learned potential's guess (PET-MAD or PET-OMat) where that lies near the starting structure, and from the starting structure too where the guess goes far. A few collinear magnetic orders are tried wherever a moment survives, and the relaxation keeps the starting symmetry unless such an order lowers it. All this is at 0 K, for perfectly ordered crystals, without zero-point energy, spin–orbit coupling or a Hubbard U. VASP gives the energies, forces and stresses, and our own optimiser moves the atoms and the cell, with the stress corrected for the finite cutoff."}, "structure": {"cell": {"a": 5.404, "b": 3.743, "c": 9.417, "beta": 97.36}, "sites": [["Zr", "2e", 0.2147, 0.25, 0.341], ["Se", "2e", 0.0506, 0.25, 0.8278], ["Se", "2e", 0.609, 0.25, 0.8367], ["Se", "2e", 0.7369, 0.25, 0.4443]], "relaxed_in": "vdW-DF3-opt2", "starting_structure": "a measured one from the Crystallography Open Database", "before_relaxation": {"space_group": "P2_1/m", "cell": {"a": 5.41, "b": 3.77, "c": 9.45, "beta": 97.5}, "sites": [["Zr", "2e", 0.215, 0.25, 0.343], ["Se", "2e", 0.045, 0.25, 0.825], ["Se", "2e", 0.612, 0.25, 0.831], ["Se", "2e", 0.736, 0.25, 0.447]]}}, "values": {"volume_Å3_per_atom": 23.61, "density_g_per_cm3": 5.77, "formation_energy_eV_per_atom": -1.094, "band_gap_eV": 0.0, "magnetic_order": "none"}, "measured": ["Measured at an unlisted temperature: a = 5.410 Å, b = 3.770 Å, c = 9.450 Å and β = 97.50° (Naturwissenschaften 45, 416, 1958; COD 1538873). The relaxed volume is 1.1% smaller. In the measured cell, the relaxed fractional coordinates put every atom within 0.06 Å of its measured place."], "notes_on_the_results": {"notes": ["Relaxed ZrSe₃: space group P2_1/m, 8 atoms in the primitive cell, 23.61 Å³ per atom, 5.77 g/cm³", "Neighbours: Zr has 8 Se at 2.74 to 2.87 Å. Se1 has 1 Se at 2.40 Å and 2 Zr at 2.74 Å. Se2 has 1 Se at 2.40 Å and 2 Zr at 2.76 Å. Se3 has 4 Zr (2 at 2.74, 1 at 2.86 and 1 at 2.87 Å). The shortest Zr–Zr distance is 3.74 Å.", "The strongest bonds, judged by their lengths, form layers, and the shortest contact between those is Se–Se at 3.84 Å.", "Formation energy: −1.094 eV per atom, from hcp Zr (space group P6_3/mmc) and trigonal Se (space group P3_121).", "Magnetism: no moments. No lower state came from starting with parallel spins.", "Band gap (vdW-DF3-opt2): none, or under 0.05 eV, as the valence and conduction bands touch or nearly do. They are at most 0.01 eV apart, and the search goes no further. The density of states at the Fermi level, averaged over about 0.1 eV, is 0.06 per eV per atom."]}, "run_times": {"this_calculation": ["VASP, vdW-DF3-opt2 single point, 3 runs (8 atoms, light settings): from 37 s (24 k-points, spin-polarised) to 2.0 min (126 k-points, spin-polarised) on 16 vCPUs, summing to 3.4 min.", "The learned potential PET-OMat, finite-difference Hessian to precondition DFT's relaxation, 3 runs (8 atoms): 12 to 15 s each on 4 vCPUs (AMD EPYC), summing to 40 s.", "VASP, vdW-DF3-opt2 relaxation, 3 runs (8 atoms): from 2.5 min (120 k-points, 3 steps) to 5.3 min (252 k-points, 3 steps) on 16 vCPUs (AMD EPYC), summing to 13 min.", "VASP, vdW-DF3-opt2 single point with band energies (8 atoms, 252 k-points, bands at 802 k-points): 4.4 min on 16 vCPUs (AMD EPYC).", "Together these used 5.5 vCPU-hours."]}}